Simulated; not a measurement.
{"kind": "a ferroelectric domain wall in a random alloy", "material": "Hf₀.₇₅₀Ti₀.₂₅₀O₂", "phase": "the polar orthorhombic phase (Pca2₁), with its long axis a, its polar and spacer layers of oxygen stacked along b, and its polar axis c. Its non-polar parent is taken as the cubic fluorite", "condition": "on its own relaxed lattice", "wall": "180° wall on (010), with the tetragonal pattern reversed and the polar layers in register, which is locally Pbca", "domains": "B is A under the operation (a,b,−c) about a cation's site of the cubic fluorite. The tetragonal pattern is the oxygen columns' alternating shift along a.", "route": "As the wall moves, the threefold oxygens pass through the cations' plane, into the next tetrahedron along c. A layer that is half switched shears towards the monoclinic phase, and isn't counted as a form of this wall.", "method": "Plane-wave PAW DFT at 0 K, with no applied field and no zero-point energy, in the DFT code, whose builds are named with the runs below. The main method is r²SCAN+rVV10, on whose forces the structures were relaxed. The periodic cell has 168 sites and two walls, and is 35 Å long. It holds one random arrangement (number 1), with the guests spread evenly over the planes, and its lattice is the single domain's, relaxed in the host's shape. The wall's energy is the mean of four walls, from two cells in which the domains have changed places, so that the alloy's local preference for either domain cancels. One wall was then put at four places, 4.9 Å apart, which climbing elastic bands join. The learned potential PET-MAD proposed starts and steps. It relaxed 6 shaken copies of each single domain, 11 of each place of the wall and several starting paths for each band, and DFT tried the lowest. A copy of a single domain in which a row had reversed wasn't counted, though in a rich alloy one can be lower. The values in r²SCAN, PBEsol, LDA and HSE06 are single points on the main method's structures, stretched as each one's lattice of the pure host is, which tend to agree better than separate relaxations would. In a rich alloy the pure host's stretch leaves the other methods under stress. The DFT code's energies are on a shifted 2×2×1 k-mesh, at a cutoff of 540 eV (510 in HSE06). Its search for lower electronic states was on for each of those points, which were closed shells, without spin.", "numerical_checks": "One arrangement in a small cell is only a sample. Along one series of AlScN the wall's energy strayed from a smooth trend by up to about 20%. Barriers hold only for the cell that is named, since in AlN eight lone defects' effects on one changed by 100% of their mean size, on average, in a cell of twice the area.", "series": ["The 180° wall on (010), with the tetragonal pattern reversed and the polar layers in register, which is locally Pbca, moving so that the threefold oxygens pass through the cations' plane, into the next tetrahedron along c, in HfO₂ alloyed with Ti, in arrangement 1, changing the share of its Hf that is replaced", "The 180° wall on (010), with the tetragonal pattern reversed and the polar layers in register, which is locally Pbca, moving so that the threefold oxygens pass through the cations' plane, into the next tetrahedron along c, in HfO₂ with about 25% of its Hf replaced, in arrangement 1, changing the guests"], "lab_check": "No measured wall energy, barrier or binding energy was found for HfO₂ or ZrO₂, so these values are unchecked. Of the first twelve 180° walls calculated in Hf₀.₅Zr₀.₅O₂, the main method's lowest is the one that is locally Pbca, which is the one that has been imaged (PMC8814215). That is a weak test, since earlier calculations agree. A preprint's line scans find more La at two of HfO₂'s walls than in the domains (arXiv:2603.15041), and our mark, set beforehand, was that La paired with a vacancy binds by over 0.05 eV at more than half of the walls. It does so at four of the six that were calculated, one of them by only 0.07 eV, and the other two give no binding, since the vacancy hops. That too is weak, as it tests only a sign, and our rule for telling a hop was settled after those runs.", "wall_energy_mJ_per_m2": {"r²SCAN+rVV10": -6, "r²SCAN": 10, "PBEsol": -1, "LDA": -16, "HSE06": 23}, "mean_barrier_of_the_three_steps_in_both_directions_mJ_per_m2": {"r²SCAN+rVV10": 217, "r²SCAN": 236, "PBEsol": 209, "LDA": 205, "HSE06": 272}, "agreement": "The methods disagree on the sign of the wall's energy, and span 170% of the largest value. The methods agree on the sign of the mean barrier to one step of the wall, and span 25% of the largest value.", "frame": "The wall lies in the xy plane, with the domain A above it and B below, and a step moves it upwards, so that B grows. From the non-polar parent, A's cations are shifted against its anions towards +x, and B's towards −x, and at a 90° wall both towards +z as well. A row is a line of atoms along x.", "steps": [{"band": 1, "cations_beside_the_oxygens_that_move": {"Ti": 2, "Hf": 6}, "barrier_upwards_and_downwards_eV": {"r²SCAN+rVV10": [0.753, 0.749], "r²SCAN": [0.797, 0.864], "PBEsol": [0.74, 0.706], "LDA": [0.747, 0.622], "HSE06": [0.883, 1.053]}}, {"band": 2, "cations_beside_the_oxygens_that_move": {"Hf": 6, "Ti": 2}, "barrier_upwards_and_downwards_eV": {"r²SCAN+rVV10": [0.778, 0.683], "r²SCAN": [0.861, 0.712], "PBEsol": [0.736, 0.664], "LDA": [0.691, 0.687], "HSE06": [1.007, 0.779]}}, {"band": 3, "cations_beside_the_oxygens_that_move": {"Hf": 6, "Ti": 2}, "barrier_upwards_and_downwards_eV": {"r²SCAN+rVV10": [0.63, 0.636], "r²SCAN": [0.695, 0.7], "PBEsol": [0.609, 0.617], "LDA": [0.585, 0.595], "HSE06": [0.799, 0.807]}}], "in_r²SCAN+rVV10": {"lattice_Å": {"a": 5.21, "b": 4.938, "c": 4.99}, "shift_between_the_domains_as_a_share_of_the_pure_host's": 1.031, "wall's_area_in_the_cell_Å2": 52.0, "pure_host's_wall_energy_mJ_per_m2": -39, "bonds_and_charges": {"about": "An ion's neighbours are the counter-ions within 1.27 times the mean of its three shortest bonds.", "in_a_single_domain": {"O": {"least_and_most_Bader_charge": [-1.38, -1.17]}, "Hf": {"ions_by_number_of_neighbours": {"7": 42}, "shortest_mean_longest_bond_Å": [1.989, 2.139, 2.418], "least_and_most_Bader_charge": [2.72, 2.74]}, "Ti": {"ions_by_number_of_neighbours": {"6": 4, "7": 10}, "shortest_mean_longest_bond_Å": [1.821, 2.053, 2.459], "least_and_most_Bader_charge": [2.35, 2.37]}}, "within_2.9_Å_of_the_walls": {"O": {"least_and_most_Bader_charge": [-1.37, -1.22]}, "Hf": {"ions_by_number_of_neighbours": {"7": 14}, "shortest_mean_longest_bond_Å": [1.989, 2.139, 2.247], "least_and_most_Bader_charge": [2.72, 2.73]}, "Ti": {"ions_by_number_of_neighbours": {"7": 2}, "shortest_mean_longest_bond_Å": [1.87, 2.065, 2.225], "least_and_most_Bader_charge": [2.36, 2.36]}}}, "about_the_shift_between_the_domains": "It's the oxygens' travel on this route, which grows as the polar distortion weakens."}, "gap_on_the_k-mesh,_which_misses_Γ,_in_a_single_domain_and_with_the_walls_eV": {"r²SCAN+rVV10": [3.34, 3.29], "HSE06": [4.57, 4.51]}, "structure_in_r²SCAN+rVV10": {"about": "The atoms within 2.9 Å of the plane where the domains were joined, in Å.", "cell": [[4.99, 5.21, 0.0], [-4.99, 5.21, 0.0], [0.19, -0.048, 34.488]], "atoms": ["O -0.670 1.942 -2.246", "O -3.154 5.840 -2.226", "O -0.763 4.519 -2.875", "O 1.649 3.277 -2.834", "O -0.686 7.154 -2.087", "O -3.188 0.658 -2.099", "O -5.789 4.486 -2.822", "O -3.204 3.300 -2.889", "Hf -0.041 0.161 -1.203", "Hf 2.449 2.439 -1.195", "Hf -0.039 5.374 -1.181", "Hf -2.524 2.431 -1.198", "O 1.218 1.350 0.147", "O -1.285 6.447 0.216", "O 1.169 3.851 -0.156", "O 3.651 3.958 -0.180", "O 1.221 6.572 0.234", "O -1.267 1.246 0.162", "O -3.820 3.848 -0.271", "O -1.312 3.952 -0.244", "Hf -0.063 2.761 1.168", "Hf -2.559 5.025 1.118", "Hf -0.079 7.979 1.138", "Hf 2.417 5.049 1.167", "O 0.702 1.943 2.848", "O -1.872 5.895 2.848", "O 0.534 4.582 2.213", "O 3.050 3.256 2.229", "O 0.590 7.134 2.843", "O -1.814 0.687 2.806", "O -4.389 4.535 2.068", "O -1.915 3.260 2.068"]}, "run_times": ["r²SCAN+rVV10 relaxation of the unit cell, with starts or steps proposed by the learned potential PET-MAD, and its Berry phases (12 atoms): 73 s on 8 vCPUs (AMD EPYC).", "r²SCAN+rVV10 relaxations and elastic bands of a clean wall in the DFT code, with starts or steps proposed by the learned potential PET-MAD (84 atoms): 2,595 s on 8 vCPUs (AMD EPYC).", "r²SCAN+rVV10 single points, with a search for lower electronic states (84 atoms): 558 s on 8 vCPUs (AMD EPYC).", "r²SCAN+rVV10 relaxations of the alloy's two single domains, in the DFT code, with starts or steps proposed by the learned potential PET-MAD (168 atoms): 748 s on 16 vCPUs (AMD EPYC).", "r²SCAN+rVV10 relaxations of the alloy with the wall at one place, in the DFT code, with starts or steps proposed by the learned potential PET-MAD, 5 runs (168 atoms): 215 to 607 s each on 16 vCPUs (AMD EPYC, Intel Xeon).", "r²SCAN+rVV10 elastic bands of one step of the wall, in the DFT code, with starts or steps proposed by the learned potential PET-MAD, 3 runs (168 atoms): 1,116 to 1,458 s each on 16 vCPUs (AMD EPYC, Intel Xeon).", "r²SCAN+rVV10 single points, with a search for lower electronic states (168 atoms): 1,802 s on 16 vCPUs (Intel Xeon).", "r²SCAN relaxation of the unit cell, with starts or steps proposed by the learned potential PET-MAD, and its Berry phases (12 atoms): 61 s on 8 vCPUs (AMD EPYC).", "r²SCAN single points, with a search for lower electronic states (168 atoms): 1,761 s on 16 vCPUs (AMD EPYC).", "PBEsol relaxation of the unit cell, with starts or steps proposed by the learned potential PET-MAD, and its Berry phases (12 atoms): 63 s on 8 vCPUs (AMD EPYC).", "PBEsol single points, with a search for lower electronic states (168 atoms): 1,176 s on 16 vCPUs (Intel Xeon).", "LDA relaxation of the unit cell, with starts or steps proposed by the learned potential PET-MAD, and its Berry phases (12 atoms): 55 s on 8 vCPUs (AMD EPYC).", "LDA single points, with a search for lower electronic states (168 atoms): 599 s on 16 vCPUs (Intel Xeon).", "HSE06 relaxation of the unit cell, with starts or steps proposed by the learned potential PET-MAD (12 atoms): 63 s on 8 vCPUs (AMD EPYC).", "HSE06 single points, with a search for lower electronic states (168 atoms): 19,801 s on 16 vCPUs (Intel Xeon)."]}